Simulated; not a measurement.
{"subject": "Diffusion of one Bi adatom on Zr(0001)", "series": ["Adatoms on Zr(0001), in which the adatom changes", "Bi adatoms on metals' close-packed faces, in which the substrate's metal changes"], "substrate": "The cell has Zr₆₄ and one adatom, in 12.74 × 12.74 Å at 60°, and is 22.8 Å high. It was cut from the hcp crystal (a = 3.185 Å in PBEsol, and r²SCAN+rVV10's c/a of 1.589), with close-packed rows along x, and its lowest 32 atoms are held. The clean slab was relaxed in each semilocal method, also from one random shake, which found nothing lower by over 0.02 eV. No other reconstruction was tried, whatever the real face does.", "method": {"PBEsol": "Plane-wave PAW in the DFT code, with a cutoff of 420 eV (the middle of a smooth one), 3 × 3 k-points centred on Γ, Gaussian smearing of 0.15 eV extrapolated to zero, and a dipole correction. Sites and saddles were run without spin, unless a test of each found a lower magnetic state. Each site and saddle is converged to 0.03 eV/Å on DFT's own forces, and each saddle's DFT curvature along its path is negative or nearly zero, unless a doubt says otherwise. Forces had an SCF tolerance of 1e-6 eV an atom, which is looser than the default. Each energy had the default, and the program's search for lower electronic states. In a magnetic slab that search keeps the order of the slab's moments.", "r²SCAN+rVV10": "Converged in the same way at its own lattice constant (+1.5%), with a cutoff of 450 eV. PBEsol's points didn't give its barriers, so it had a search of its own, from those paths.", "RPBE": "Converged in the same way at its own lattice constant (+2.4%), with a cutoff of 420 eV. Its points began at PBEsol's, and it had no search of its own for other sites or paths.", "search": "The learned potential PET-MAD-S v1.6.0 and then PET-OMAD-S v1.0.0, corrected to this case's 27 PBEsol points, proposed the structures. From 6 unlike places it found 2 sites and traced 3 paths between sites, and 6 exchanges with one surface atom, of which DFT followed the lowest if it came within about 0.6 eV of the hops. Every energy here is DFT's, but which sites a saddle joins, and the stability of each point in other directions, rest on that corrected potential. An exchange that DFT didn't follow can still end far below the adatom's lowest site.", "left_out": "The energies have no zero-point or thermal part, and no spin–orbit coupling. The cell is neutral, and the surface has no defects but those named."}, "known_errors": ["Against 87 measured barriers on flat faces, mostly of metals, r²SCAN+rVV10's median error is 26% (0.08 eV), more often too high than too low, which misses our mark of 20%. Between cases that share an adatom or a substrate and differ by over 0.1 eV, it has the right order in 169 of 186 pairs, with a mean error of 47% of the mean difference. The measurements have errors too, and those of different laboratories sometimes differ severalfold. On the 67 that all three have, the median errors are 25% in r²SCAN+rVV10, 26% in PBEsol and 19% in RPBE.", "Against 26 measured adsorption energies of metal atoms, nearly all on metals, r²SCAN+rVV10's median error is 26% (0.53 eV; always guessing the measured median gives 15%), and it binds too strongly in 21. That misses our mark of 10%.", "A harder search from other starts, begun on another potential, was made for 24 random cases of this sort. It changed none of 31 barriers by over 0.03 eV, and 2 more had a value in only one of the searches. Rearranged structures are only met by chance, and it met one over 0.1 eV below the usual search's lowest in 1 of those cases. In one its lowest site was 1.6 eV (20%) higher.", "In 15 random cases on flat metals, two more layers with a finer k-mesh and more vacuum changed barriers by a mean of 0.01 eV (2% of their mean size) and at most 0.03 eV, and adsorption energies by a mean of 0.04 eV (1% or less of their mean size) and at most 0.14 eV. In 1 case the larger cell gave no barrier. In one more the two cells' lowest sites were unlike structures, 2.8 eV apart.", "In 11 random cases on flat metals, a wider cell changed barriers by a mean of 0.01 eV (3% of their mean size) and at most 0.07 eV, and adsorption energies by a mean of 0.04 eV (1% of their mean size) and at most 0.11 eV. In one more the two cells' lowest sites were unlike structures, 1.1 eV apart."], "meanings": "An adsorption energy is from the clean slab and the free atom, and is negative where the atom binds. A barrier for hopping is the highest saddle on the lowest route that was found from the adatom's lowest site to a copy of it, less that site's energy. A structure counts as rearranged, and not as a site, if an atom of the slab has left its place, or if the adatom lies over 2 Å below where it would touch the slab from above (by covalent radii).", "doubts": ["Some of these results are doubtful; see the notes after them."], "energies_eV": {"barrier for hopping, in the easiest direction": {"PBEsol": 0.082, "r²SCAN+rVV10": 0.056, "RPBE": 0.032}, "adsorption energy": {"PBEsol": -4.401, "r²SCAN+rVV10": -4.143, "RPBE": -3.531}}, "agreement_between_methods": ["The barrier for hopping spans 0.050 eV among these 3 methods, or 88% of their mean size.", "The adsorption energy spans 0.870 eV among these 3 methods, or 22% of their mean size.", "They agree on the sign of each energy that more than one of them gives."], "rates_per_second": {"about": "At 25, 100, 250 and 400 °C, for crossing one copy of that saddle from the site that its barrier counts from, by transition-state theory with no tunnelling or recrossing. Every method takes PBEsol's prefactors, which treat the adatom alone, on a held slab, as a quantum harmonic oscillator. The prefactors haven't been checked against measurements, and an error of 0.1 eV in a barrier changes a rate 49-fold at 25 °C and 5.6-fold at 400 °C.", "hopping, in the easiest direction": {"prefactor": "1.5e12, 1.5e12, 1.5e12, 1.5e12 (from vibrations of 1.2, 1.8 and 2.9 THz at the site, and 1.4 and 3.0 THz across the saddle)", "note": "The barrier is under 3 kT from 25 °C in r²SCAN+rVV10 and RPBE, and from 100 °C in PBEsol. The motion is then no longer by separate hops, and the rate is only a scale.", "PBEsol": "6.1e10, 1.2e11, 2.4e11, 3.6e11", "r²SCAN+rVV10": "1.7e11, 2.6e11, 4.3e11, 5.6e11", "RPBE": "4.3e11, 5.5e11, 7.3e11, 8.5e11", "fastest_over_slowest": "7, 4.7, 3, 2.4"}}, "routes_in_PBEsol": {"barrier for hopping, in the easiest direction": "Routes of this height span the whole plane. On the corrected potential one of them has 3 moves, of 1.1, 1.1 and 1.4 Å, and advances by (-1.6, 2.8) Å."}, "sites_and_saddles_in_PBEsol": {"lowest site": {"place": "a bridge", "nearest_neighbours_A": "1 Zr at 2.94, 1 Zr at 2.95, 1 Zr at 3.18, 1 Zr at 3.29", "height_over_the_clean_slab's_outermost_atom_A": 2.12, "most_displaced_atom_of_the_slab": "Zr, by 0.30 Å", "adatom's_Hirshfeld_moment_muB": 0.0, "change_in_the_work_function_eV": 0.04, "atoms_around_the_adatom_A": "Bi 0.00 0.00 0.00; Zr 1.81 0.19 -2.31; Zr -1.82 0.19 -2.31; Zr -0.01 -2.49 -1.99; Zr -0.01 2.68 -1.92; Zr 3.16 -2.64 -2.04; Zr -3.17 -2.64 -2.04"}, "saddle of the hop": {"energy_over_the_lowest_site_eV": 0.082, "place": "0.3 Å from an hcp hollow (above an atom of the second layer)", "nearest_neighbours_A": "1 Zr at 2.95, 1 Zr at 2.97, 1 Zr at 3.05", "height_over_the_clean_slab's_outermost_atom_A": 2.33, "most_displaced_atom_of_the_slab": "Zr, by 0.11 Å", "adatom's_Hirshfeld_moment_muB": 0.0, "change_in_the_work_function_eV": 0.07, "adatom's_rough_share_of_the_motion_along_the_path": 0.69, "atoms_around_the_adatom_A": "Bi 0.00 0.00 0.00; Zr 1.33 -1.07 -2.41; Zr -0.32 1.75 -2.37; Zr -1.82 -0.99 -2.25; Zr 2.88 1.71 -2.25; Zr -0.25 -3.79 -2.29"}, "other site 1": {"energy_over_the_lowest_site_eV": 0.077, "place": "an hcp hollow (above an atom of the second layer)", "nearest_neighbours_A": "1 Zr at 2.98, 2 Zr at 2.99", "height_over_the_clean_slab's_outermost_atom_A": 2.36, "most_displaced_atom_of_the_slab": "Zr, by 0.07 Å", "adatom's_Hirshfeld_moment_muB": 0.0, "change_in_the_work_function_eV": 0.08, "atoms_around_the_adatom_A": "Bi 0.00 0.00 0.00; Zr 0.00 1.83 -2.36; Zr -1.59 -0.92 -2.36; Zr 1.58 -0.92 -2.36; Zr 3.18 1.83 -2.30; Zr 0.00 -3.68 -2.30; Zr -3.19 1.84 -2.30"}}, "in_the_other_searches": {"r²SCAN+rVV10": {"lowest site": {"place": "a bridge", "nearest_neighbours_A": "2 Zr at 2.94, 1 Zr at 3.35, 1 Zr at 3.36", "size_of_the_adatom's_moment_muB": 0.03}, "saddle of the easiest hop": {"place": "0.4 Å from an fcc hollow (above no atom of the second layer)", "nearest_neighbours_A": "1 Zr at 2.91, 2 Zr at 3.06", "size_of_the_adatom's_moment_muB": 0.05}}}, "clean_surface": {"work_function_eV": {"PBEsol": 4.28, "r²SCAN+rVV10": 4.06, "RPBE": 4.03}, "top_layer's_d_band_centre_from_the_Fermi_level_eV": {"PBEsol": {"Zr": 1.35}}, "largest_Hirshfeld_moment_of_an_atom_muB": {"PBEsol": 0.0, "r²SCAN+rVV10": 1.06, "RPBE": 0.62}}, "free_atom": {"moment_muB": {"PBEsol": 3.0, "r²SCAN+rVV10": 3.0, "RPBE": 3.0}}, "notes_on_the_results": {"doubts": ["For the lowest site, saddle of the hop, other site 1 and clean slab, the program warned in RPBE that it couldn't confirm the electronic state as the lowest.", "The clean slab is magnetic in r²SCAN+rVV10 (up to 1.06 μB on an atom) and RPBE (up to 0.62 μB on an atom), but not in PBEsol. That magnetism may be an error of the functional, which its values then carry."]}, "run_times": ["r²SCAN+rVV10 relaxation of a bulk metal in the DFT code (2 atoms): 15 s on 8 vCPUs (AMD EPYC).", "r²SCAN+rVV10 relaxation of a clean slab (64 atoms): 4,417 s on 16 vCPUs (AMD EPYC).", "PBEsol relaxation of a bulk metal in the DFT code (2 atoms): 10 s on 8 vCPUs (AMD EPYC).", "PBEsol relaxation of a clean slab, 2 runs (64 atoms): 70 to 541 s each on 16 vCPUs (AMD EPYC).", "search for sites and paths on the learned potential PET-MAD-S v1.6.0 (65 atoms): 391 s on 8 vCPUs (AMD EPYC).", "PBEsol single points that steer the search in the DFT code, 3 runs (65 atoms): 11 to 17 s each on one H100.", "search for sites and paths on the learned potential PET-OMAD-S v1.0.0, corrected to the DFT points so far, 7 runs (65 atoms): 83 to 475 s each on 8 vCPUs (AMD EPYC, Intel Xeon).", "PBEsol points that settle a minimum, and its search for lower states, in the DFT code, 2 runs (65 atoms): 33 to 34 s each on one H100.", "PBEsol points that settle a saddle, and its search for lower states, in the DFT code, 3 runs (65 atoms): 45 to 52 s each on one H100.", "PBEsol single point of a clean slab, with the search for lower states, in the DFT code (64 atoms): 431 s on 16 vCPUs (AMD EPYC).", "PBEsol states of a free atom in the DFT code (1 atoms): 13 s on 8 vCPUs (AMD EPYC).", "PBEsol single points for the adatom's vibrations in the DFT code, 2 runs (65 atoms): 20 to 23 s each on one H100.", "r²SCAN+rVV10 single point of a clean slab, with the search for lower states, in the DFT code (64 atoms): 990 s on 16 vCPUs (AMD EPYC).", "r²SCAN+rVV10 states of a free atom in the DFT code (1 atoms): 44 s on 8 vCPUs (AMD EPYC).", "r²SCAN+rVV10 points that settle a minimum, and its search for lower states, in the DFT code, 2 runs (65 atoms): 55 to 78 s each on one H100.", "r²SCAN+rVV10 points that settle a saddle, and its search for lower states, in the DFT code, 2 runs (65 atoms): 76 to 100 s each on one H100.", "r²SCAN+rVV10 single points that steer the search in the DFT code (65 atoms): 16 s on one H100.", "RPBE relaxation of a bulk metal in the DFT code (2 atoms): 9 s on 8 vCPUs (AMD EPYC).", "RPBE relaxation of a clean slab, 2 runs (64 atoms): 153 to 916 s each on 16 vCPUs (Intel Xeon).", "RPBE single point of a clean slab, with the search for lower states, in the DFT code (64 atoms): 1,692 s on 16 vCPUs (Intel Xeon).", "RPBE states of a free atom in the DFT code (1 atoms): 14 s on 8 vCPUs (AMD EPYC).", "RPBE points that settle a minimum, and its search for lower states, in the DFT code, 2 runs (65 atoms): 44 to 61 s each on one H100.", "RPBE points that settle a saddle, and its search for lower states, in the DFT code, 2 runs (65 atoms): 65 to 110 s each on one H100."]}